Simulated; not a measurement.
{"formula": "AgPdSbO4", "space_group": "Imma", "property": "relaxed structure and formation energy", "method": {"name": "r²SCAN", "program": "dft", "known_error": "On oxides and halides in our tests, it missed measured formation enthalpies by 0.07 eV per atom and volumes by 1% on average. Its competing phases and elements may have used any of our builds. Put on one zero, their energies agreed within 0.13 meV per atom in nine of ten, but about one magnetic run in fifty ended in another state."}, "notes": ["A learned potential took the relaxation's first steps, and DFT finished it. No distortion of lower symmetry was looked for, except any that an order of spins or orbitals brings, so the crystal may be unstable against one.", "The values with spin–orbit coupling rest on a further run, with no atom moved. All the others leave it out.", "The hull is built from a list of measured and predicted phases of these elements, in the same method. Most of those were relaxed by a learned potential and then loosely by DFT, which in a few left the potential's cell as it was.", "In our tests the cohesive energies of 22 transition metals missed by 0.4 eV per atom on average, and a compound carries its elements' errors in proportion.", "A label such as O1 counts that element's sites, in the structure's order.", "Our list of phases has no other structure of this formula, so none was compared.", "r²SCAN puts Cu's and Ag's filled d levels too high, so such a compound's gap is typically 0.8 to 1.5 eV too narrow, and can close."], "caution": "Some of these results are doubtful; see the notes after them.", "values": {"formation_energy_eV_per_atom": -0.889, "energy_above_hull_meV_per_atom": 100, "cohesive_energy_eV_per_atom": 3.87, "band_gap_eV": 0.43, "gap_is_direct": true, "least_direct_gap_eV": 0.43, "density_g_per_cm3": 7.0, "volume_Å3_per_atom": 13.57, "magnetic_order": "none", "formation_energy_with_spin_orbit_eV_per_atom": -0.883, "band_gap_with_spin_orbit_eV": 0.42, "least_direct_gap_with_spin_orbit_eV": 0.42, "dimensions_of_bonding": 3, "is_polar": false, "nearest_neighbours_Å": {"Sb–O": 2.01, "Pd–O": 2.06, "Ag–O": 2.32}, "neighbours": {"Ag": "4 O (2 at 2.32 and 2 at 2.33 Å) [AgO₄, with angles of 85, 97 and 119°]", "Pd": "6 O (4 at 2.06 and 2 at 2.89 Å) and 2 Pd at 2.87 Å [PdO₄ square, angles 78 to 102°]", "Sb": "6 O (4 at 2.01 and 2 at 2.03 Å) [SbO₆ octahedron, angles 81 to 99°]", "O1": "1 Sb at 2.03 Å, 2 Pd at 2.06 Å and 1 Ag at 2.32 Å", "O2": "2 Sb at 2.01 Å (98° apart), 1 Ag at 2.33 Å and 1 Pd at 2.89 Å"}, "shortest_distances_of_other_pairs_Å": {"Sb–Sb": 3.04, "Ag–Ag": 3.32, "Pd–Sb": 3.43, "Ag–Pd": 3.46, "Ag–Sb": 3.76}, "lowest_mixture_of_other_formulas": [{"formula": "AgSbO3", "space_group": "Fd-3m", "share_of_atoms": 0.714, "formation_energy_eV_per_atom": -1.151, "structure_is_from": "the Materials Project"}, {"formula": "PdO", "space_group": "P4_2/mmc", "share_of_atoms": 0.286, "formation_energy_eV_per_atom": -0.586, "structure_is_from": "the Materials Project"}], "energy_above_that_mixture_meV_per_atom": 100}, "structure": {"cell": {"a": 5.742, "b": 6.08, "c": 10.88}, "sites": [["Ag", "4e", 0, 0.25, 0.6733], ["Pd", "4c", 0.25, 0.25, 0.25], ["Sb", "4a", 0, 0, 0], ["O", "8h", 0, 0.037, 0.1857], ["O", "8i", 0.2264, 0.25, 0.9849]], "relaxed_in": "r²SCAN", "before_relaxation": {"source": "a calculated one from the Alexandria database", "space_group": "Imma", "cell": {"a": 5.878, "b": 6.176, "c": 10.949}, "sites": [["Ag", "4e", 0, 0.25, 0.672], ["Pd", "4c", 0.25, 0.25, 0.25], ["Sb", "4a", 0, 0, 0], ["O", "8h", 0, 0.038, 0.1882], ["O", "8i", 0.225, 0.25, 0.9841]]}}, "notes_on_the_results": {"notes": ["With a gap as narrow as this crystal's, r²SCAN can put the wrong valley lowest, as it does in Ge.", "Through its 4 O, Ag shares corners with 6 Pd and 6 Sb. Through its 6 O, Pd shares edges with 2 Pd and 4 Sb, and corners with 6 Ag. Through its 6 O, Sb shares edges with 4 Pd and 2 Sb, and corners with 6 Ag.", "The formation energy is relative to fcc Ag, fcc Pd (ferromagnetic in r²SCAN, unlike the real metal; the moments lower that metal by about 10 meV per Pd atom), rhombohedral Sb and O₂ molecules.", "No lower state came from starting with parallel or opposed spins.", "The band gap is direct, at Γ."]}, "run_times": {"relaxation_and_ground_state": ["The learned potential PET-MAD, first guess at the structure, which DFT may not use (14 atoms): 18 s on 4 vCPUs (AMD EPYC).", "r²SCAN single point, 6 runs (14 atoms): from 7 s (72 k-points, light settings) to 24 s (256 k-points) on 4 vCPUs (AMD EPYC), summing to 87 s.", "r²SCAN relaxation (14 atoms, 5×5×5 k-mesh, 6 steps): 10 s on 16 vCPUs (AMD EPYC).", "r²SCAN single point with band energies (14 atoms, 128 k-points, bands at 115 k-points): 8 s on 16 vCPUs (AMD EPYC).", "r²SCAN single point with band energies, 2 runs (14 atoms, 128 k-points, bands at 11 k-points): 14 to 16 s each on 4 vCPUs (AMD EPYC).", "r²SCAN+SOC single point with band energies (14 atoms, 72 k-points, bands at 9 k-points): 9 s on 16 vCPUs (AMD EPYC).", "Together these used 16 vCPU-minutes."]}}